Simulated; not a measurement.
{"formula": "MnCl2", "space_group": "R-3m", "property": "relaxed structure and ground state", "method": {"name": "r²SCAN", "program": "VASP 6.6.1", "in_general": "The crystal is relaxed with density functional theory in VASP, a plane-wave PAW code, using r²SCAN, a meta-GGA functional, with spin. DFT starts from a learned potential's guess (PET-MAD or PET-OMat) where that lies near the starting structure, and from the starting structure too where the guess goes far. A few collinear magnetic orders are tried wherever a moment survives, and the relaxation keeps the starting symmetry unless such an order lowers it. All this is at 0 K, for perfectly ordered crystals, without zero-point energy, spin–orbit coupling, a Hubbard U or long-range dispersion forces. VASP gives the energies, forces and stresses, and our own optimiser moves the atoms and the cell, with the stress corrected for the finite cutoff."}, "caution": "Some of these results are doubtful; see the notes after them.", "values": {"volume_Å3_per_atom": 23.76, "density_g_per_cm3": 2.93, "formation_energy_eV_per_atom": -1.616, "cohesive_energy_eV_per_atom": 3.55, "band_gap_eV": 3.31, "least_direct_gap_eV": 3.34, "magnetic_order": "antiferromagnetic", "net_spin_moment_μB_per_formula_unit": 0.0, "largest_atomic_spin_moment_μB": 4.45}, "structure": {"cell": {"a": 3.686, "c": 18.174}, "sites": [["Mn", "3a", 0, 0, 0], ["Cl", "6c", 0, 0, 0.257]], "relaxed_in": "r²SCAN", "starting_structure": "a calculated one from the Alexandria database", "before_relaxation": {"space_group": "R-3m", "cell": {"a": 3.71, "c": 19.604}, "sites": [["Mn", "3a", 0, 0, 0], ["Cl", "6c", 0, 0, 0.263]]}}, "notes_on_the_results": {"notes": ["Relaxed MnCl₂: space group R-3m, 3 atoms in the primitive cell, 23.76 Å³ per atom, 2.93 g/cm³", "Neighbours: Mn has 6 Cl at 2.54 Å [MnCl₆ octahedron, angles 87 to 93°]. Cl has 3 Mn at 2.54 Å. The shortest Mn–Mn distance is 3.69 Å.", "The strongest bonds, judged by their lengths, form layers, and the shortest contact between those is Cl–Cl at 3.91 Å.", "Formation energy: −1.616 eV per atom, from antiferromagnetic δ-Mn (space group Im-3m, lower in r²SCAN than its usual form) and Cl₂ molecules.", "Cohesive energy: 3.55 eV per atom, from free atoms. The elements' own are Mn 3.23, Cl 1.28. These all leave out spin–orbit coupling, which usually lowers a free atom's energy more than a bound one's, and so would probably lower the crystal's cohesive energy by up to about 0.02 eV per atom.", "Magnetism: antiferromagnetic, with no net moment. Spins are opposed in 2/3 of the Mn–Mn pairs at 3.69 Å. The moments within atomic spheres, whose radii are about 0.4 of each atom's shortest bond and so grow with it, are Mn ±4.45, Cl ±0.03 μB.", "This is the lowest state found from 11 collinear starts. On the structure relaxed from parallel spins, rougher runs with fewer k-points give the states these energies in meV per Mn, by the share of Mn–Mn pairs that are opposed: this order (2/3 at 3.69 Å, 1/3 at 6.40 Å and 2/3 at 6.43 Å), −1.6; 1/3 at 3.69 Å, 2/3 at 6.40 Å and 1/6 at 6.43 Å, −1.5; 2/3 at 3.69 Å, 1/3 at 6.40 Å and 1/3 at 6.43 Å, −1.1; none at 3.69 Å, none at 6.40 Å and all at 6.43 Å, −0.6; parallel, 0. With each relaxed and with the full k-points, this state lies 2.4 meV per Mn below parallel spins. The list leaves out further states, from −0.4 up.", "This order shifts atoms by up to 0.01 Å, which is averaged out in the structure above.", "Band gap (r²SCAN): 3.31 eV, indirect. The least direct gap is 3.34 eV. That is in the zone of the magnetic cell, which is 4 times as large as the crystal's primitive cell and folds its bands."]}, "run_times": {"this_calculation": ["The learned potential PET-OMat, first guess at the structure, which DFT may not use (3 atoms): 12 s on 4 vCPUs (AMD EPYC).", "VASP, r²SCAN single point, 15 runs (spin-polarised, light settings): from 30 s (3 atoms, 64 k-points) to 4.7 min (12 atoms, 32 k-points) on 4 vCPUs, summing to 27 min.", "VASP, r²SCAN single point (12 atoms, 64 k-points, spin-polarised, light settings): 4.1 min on 16 vCPUs (Intel Xeon).", "The learned potential PET-OMat, finite-difference Hessian to precondition DFT's relaxation, 6 runs: from 10 s (6 atoms) to 12 s (3 atoms) on 4 vCPUs (AMD EPYC), summing to 67 s.", "VASP, r²SCAN relaxation, 2 runs (3 atoms, 64 k-points, spin-polarised): 2.6 min (3 steps) and 4.3 min (6 steps) on 4 vCPUs (Intel Xeon).", "VASP, r²SCAN relaxation, 4 runs (spin-polarised): from 3.0 min (3 atoms, 256 k-points, 3 steps) to 13 min (12 atoms, 64 k-points, 3 steps) on 16 vCPUs (Intel Xeon), summing to 29 min.", "VASP, r²SCAN single point with band energies (12 atoms, 64 k-points, bands at 178 k-points, spin-polarised): 24 min on 16 vCPUs (Intel Xeon).", "Together these used 18 vCPU-hours."]}}